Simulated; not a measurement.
{"formula": "Y2Ni3GaSi4", "space_group": "P-4m2", "property": "orbital make-up of the electronic states", "method": {"name": "r²SCAN, with Löwdin's projections of the states", "program": "our DFT code", "known_error": "In our tests on 61 crystals, our DFT code and VASP agreed within 0.05 eV on a centre and 1 point on a share nine times in ten, but another choice of orbitals often changes a share by 10 to 60% of itself, and typically moves a centre by 0.1 eV, or by 0.3 for an early metal's d and 0.7 for a metal's p."}, "notes": ["Our DFT code projects the states on free atoms' orbitals, made orthogonal by Löwdin's method, and our own script averages over energy, so counts and shares are approximate.", "A shell's centre is the mean energy of the middle 80% of its filled states, over all its element's atoms, and its marks are the means around their 10% and 90% points. Its count includes its share of the bonds, so a formally empty shell has one too.", "Energies are from the Fermi level, and states are counted down to −12 eV, or −17 for Y 4d, Ga 4s, Ga 4p and Si 3p. A shell may have gaps between its marks, so its centre is a mean and needn't be a level. Weight in a distant band can pull a mark far out, and the centre too.", "Densities of states are of both spins, and are converged to about 5%, except beside narrow peaks and in dips. Those at the Fermi level are averaged over about 0.1 eV, so beside a steep edge they take in its tail.", "The rest of the states lies in shells that aren't named, such as most elements' outer s, or in no orbital, as between the atoms. Most metals' empty p shells aren't projected on, so their neighbours' counts and shares take in part of that weight.", "The d shell of Y is wide enough to take in part of the neighbours' states, so its weight in the filled states and at the Fermi level can be too high."], "values": {"filled_shells": {"Y 4d": {"electrons_per_atom": 2.3, "centre_eV": -3.09, "lower_mark_eV": -8.3, "upper_mark_eV": -0.6}, "Ni 3d": {"electrons_per_atom": 8.9, "centre_eV": -2.54, "lower_mark_eV": -4.2, "upper_mark_eV": -1.2}, "Ga 4s": {"electrons_per_atom": 1.0, "centre_eV": -8.41, "lower_mark_eV": -11.3, "upper_mark_eV": -3.8}, "Ga 4p": {"electrons_per_atom": 2.4, "centre_eV": -4.88, "lower_mark_eV": -9.3, "upper_mark_eV": -1.4}, "Si 3p": {"electrons_per_atom": 3.0, "centre_eV": -3.93, "lower_mark_eV": -7.6, "upper_mark_eV": -1.1}}, "states_at_the_fermi_level_per_eV_per_atom": 0.3, "mean_states_per_eV_per_atom_in_ranges_from_the_fermi_level": {"−1.5 to 0 eV": 0.54, "−0.3 to 0 eV": 0.31, "0 to 0.3 eV": 0.31, "0 to 1.5 eV": 0.26}, "shares_at_the_fermi_level_percent": {"Ni 3d": 30, "Y 4d": 27, "Si 3p": 26, "Ga 4p": 4, "Ga 4s": 1, "the rest": 12}, "states_at_the_fermi_level_per_eV_per_atom_of_its_element": {"Y 4d": 0.41, "Ni 3d": 0.3, "Ga 4s": 0.028, "Ga 4p": 0.12, "Si 3p": 0.2}}, "structure": {"cell": {"a": 3.936, "c": 9.81}, "sites": [["Y", "2g", 0, 0.5, 0.2598], ["Ni", "1a", 0, 0, 0], ["Ni", "2g", 0, 0.5, 0.6213], ["Ga", "1b", 0.5, 0.5, 0], ["Si", "1c", 0.5, 0.5, 0.5], ["Si", "1d", 0, 0, 0.5], ["Si", "2g", 0, 0.5, 0.8525]], "relaxed_in": "r²SCAN", "starting_structure": "a calculated one from the Alexandria database"}, "ground_state": {"method": "r²SCAN", "program": "our DFT code", "energy_above_hull_meV_per_atom": 8, "magnetic_order": "none"}, "notes_on_the_results": {"notes": ["Within 1.5 eV of the Fermi level the density of states, per eV and atom and averaged over about 0.1 eV, is highest (1.06) at the lower end of that range. Within 1.5 eV of the Fermi level it is lowest (0.17) at +1.15 eV."]}, "run_times": {"this_property": ["Our DFT code, r²SCAN single point with density of states (10 atoms, 324 k-points, 2,023-point k-mesh for the density of states): 24 s on 16 vCPUs (AMD EPYC)."]}}